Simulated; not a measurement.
{"formula": "SiO2", "space_group": "C222_1", "property": "large polarons", "method": {"name": "r²SCAN, by Fröhlich's model and Feynman's solution of it, from the band masses, the Born charges and the vibrations at Γ", "program": "dft", "known_error": "In our tests on six simple semiconductors and halides, the electrons' coupling lay within 20% of the value that follows from measurements in five (listed by Devreese, arXiv:cond-mat/0004497) and was half of it in CuCl (whose measured phonon we took from memory), and holes, edges of d or f bands and compounds of Pb, Bi or Po weren't tested."}, "notes": ["Masses are in electron masses, at the polar phonons' energy from each band edge, and α is the Fröhlich coupling. The model leaves out short-range forces, which can trap a carrier whatever its α.", "Here k is in the reciprocal vectors of the cell that is given.", "The remaining notes are on the crystal's structure and ground state.", "The gap in r²SCAN is typically 20 to 30% too narrow, by our tests."], "caution": "The crystal's structure or ground state is in some doubt; see the notes after the results.", "values": {"electron_frohlich_coupling": 1.81, "electron_polaron_binding_meV": 191, "electron_polaron_mass_m_e": 0.78, "hole_frohlich_coupling": null, "hole_polaron_binding_meV": null, "hole_polaron_mass_m_e": null, "mean_longitudinal_polar_phonon_meV": 103}, "structure": {"cell": {"a": 4.932, "b": 8.827, "c": 8.202}, "sites": [["Si", "8c", 0.0914, 0.1639, 0.0628], ["O", "4a", 0.1912, 0, 0], ["O", "4b", 0, 0.1544, 0.25], ["O", "8c", 0.1593, 0.2187, 0.549]], "relaxed_in": "r²SCAN", "starting_structure": "a calculated one from the Materials Project"}, "ground_state": {"method": "r²SCAN", "program": "dft", "energy_above_hull_meV_per_atom": 9, "magnetic_order": "none"}, "notes_on_the_results": {"notes": ["ε∞ is 2.15 and ε₀ is 3.85, and 1/ε∞ − 1/ε₀, as a mean over directions, is 0.205. The longitudinal polar modes that screen most lie between 65 and 159 meV.", "Electrons, at Γ: the conductivity mass is 0.56, and α uses ⟨√m⟩² = 0.56. Summed over the polar modes, α is 1.81, and with a mean phonon of 103 meV the length √(ħ/2mω) is 8.2 Å. The polaron is bound by 191 meV, and its mass is 0.78.", "Holes, at Γ: the conductivity mass is 2.8, and α uses ⟨√m⟩² = 4.0. Summed over the polar modes, α is 4.86, and with a mean phonon of 103 meV the length √(ħ/2mω) is 3.1 Å. The polaron is bound by 536 meV, and its mass is 31. With the band's anisotropy, the coupling is taken to add to the polaron's mass as α = 6.66 would in a round band. By direction and band, the masses run from about 1.5 to 56 or more, so one mass stands for them only roughly. The polaron's mass is unsure, since at so strong a coupling it rises steeply with any error in α, and the carrier may trap itself. None of these numbers for the holes counts as a value, since in r²SCAN another valley at the zone-boundary point k = (0, 1, 0), or a flat stretch of the band, lies within 0.05 eV of their edge, and the model leaves that out.", "The remaining notes are on the crystal's structure and ground state.", "The crystal's relaxation moved far from the starting structure.", "The crystal lies 9 meV per atom above another structure of this formula, a measured one (COD 9005017) in space group P3_221."]}, "run_times": {"this_property": ["r²SCAN DFPT Γ-point phonons, permittivity and Born charges with their ground state (12 atoms, 48 k-points, further k-points of its own for the field's response): 22 s on 16 vCPUs (AMD EPYC).", "r²SCAN single point with band energies, 4 runs (12 atoms, 48 k-points): from 7 s (bands at 9 k-points) to 16 s (bands at 56 k-points) on 4 vCPUs (AMD EPYC), summing to 39 s.", "Together these used 8.5 vCPU-minutes."]}}